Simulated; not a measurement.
{"formula": "La5AlSi2", "space_group": "I4/mcm", "property": "a calculation that gave no result", "of": {"calculation": "the spins' linear response", "settings": {"transition": "Curie", "functional": "r2SCAN"}}, "method": {"name": "the spins' linear response, for the crystal as relaxed in r²SCAN", "program": "dft"}, "caution": "The crystal's structure or ground state is in some doubt; see the notes after the results.", "structure": {"cell": {"a": 8.096, "c": 14.396}, "sites": [["La", "4c", 0, 0, 0], ["La", "16l", 0.1799, 0.6799, 0.1435], ["Al", "4a", 0, 0, 0.25], ["Si", "8h", 0.3893, 0.8893, 0]], "relaxed_in": "r²SCAN", "starting_structure": "a calculated one from the Alexandria database"}, "ground_state": {"method": "r²SCAN", "program": "dft", "energy_above_hull_meV_per_atom": 8, "magnetic_order": "ferromagnetic"}, "notes_on_the_results": {"notes": ["The calculation in r²SCAN gave no ordering temperature. The response couldn't be completed, as happens where a moment dies on the finer mesh or the state is unstable, so there are no values.", "The remaining notes are on the crystal's structure and ground state.", "DFT often gives a metal weak moments that the real one lacks, so this one's may not be real."]}, "run_times": {"this_calculation": ["r²SCAN single point (16 atoms, 32 k-points, spin-polarised, light settings): 34 s on 4 vCPUs (AMD EPYC).", "r²SCAN single point with exchange couplings, stopped by an error (16 atoms, 6×6×6 k-mesh, spin-polarised): 84 s on 16 vCPUs (AMD EPYC).", "Together these used 25 vCPU-minutes."]}}